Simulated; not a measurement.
{"formula": "UTl3", "space_group": "Pm-3m", "property": "plasma frequency and Fermi velocity", "method": {"name": "r²SCAN", "program": "The DFT code and BoltzTraP2 26.3.1", "known_error": "In our tests on 28 metals, its plasma frequencies missed the measured ones by 13% in the median and were mostly too high, most of all in the magnets Fe and FeSn, at 1.7 and 2.6 times the measured."}, "notes": ["BoltzTraP2 interpolated the bands from 1540 irreducible k-points. The sums over the Fermi surface are at 300 K, without spin–orbit coupling. The plasma frequency is Drude's, unscreened. All electrons are taken to have one mean free path λ, which isn't calculated. Correlations that make electrons heavier are left out.", "In reality an actinide's 5f bands are much changed by spin–orbit coupling and by correlation, which are left out, so these figures are only a rough guide wherever those bands reach the Fermi level.", "These are the figures of the magnetic order that is given, and can change much with that order.", "The remaining notes are on the crystal's structure and ground state.", "A partly filled 5f shell has several states in r²SCAN, and a calculation can end in one that is up to 0.1 eV per atom above the lowest, with another gap and another ranking of the magnetic orders. In our tests, r²SCAN's volumes for metals with moments on uranium ran from 4% too small to 7% too large.", "DFT can miss strong correlation in the 5f bands of uranium, so the real states at the Fermi level may be quite different.", "r²SCAN can give a metal moments that are too large, or that the real one lacks, and can choose the wrong order."], "caution": "The crystal's structure or ground state is in some doubt; see the notes after the results.", "values": {"plasma_frequency_eV": 4.61, "rms_fermi_velocity_1e5_m_per_s": 6.12, "resistivity_times_mean_free_path_1e-16_ohm_m2": 15.7}, "structure": {"cell": {"a": 4.758}, "sites": [["U", "1a", 0, 0, 0], ["Tl", "3c", 0, 0.5, 0.5]], "relaxed_in": "r²SCAN", "starting_structure": "a measured one from the Crystallography Open Database"}, "ground_state": {"method": "r²SCAN", "program": "dft", "energy_above_hull_meV_per_atom": 0, "magnetic_order": "antiferromagnetic"}, "notes_on_the_results": {"notes": ["On their own k-mesh, these sums have 0.58 states per eV and atom at the Fermi level.", "The remaining notes are on the crystal's structure and ground state.", "The ground state's moments on uranium are the spins alone, without the orbital moments that spin–orbit coupling brings. The real moments on uranium, and their order, may be quite different, and in many such metals they vanish."]}, "run_times": {"this_property": ["r²SCAN single point with band energies, 10 runs (8 atoms, 1,024 k-points, spin-polarised): from 32 s (bands at 48 k-points) to 89 s (bands at 770 k-points) on 16 vCPUs (AMD EPYC), summing to 10 min.", "BoltzTraP2, band interpolation and Boltzmann transport, 5 runs (8 atoms, 10 bands): from 5 s (48 irreducible k-points) to 22 s (1,540 irreducible k-points) on 4 vCPUs (AMD EPYC), summing to 57 s.", "Together these used 2.7 vCPU-hours."]}}